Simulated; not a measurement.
{"formula": "Ti3SnO8", "space_group": "Immm", "property": "phonon spectrum", "method": {"name": "harmonic phonons by finite displacements in r²SCAN", "program": "Our DFT code for the forces and phonopy 4.13 for the interpolation, with our own scripts for the force constants and sums", "known_error": "In our tests of r²SCAN, 11 of 136 crystals with a measured structure had an imaginary mode, and in 7 crystals whose lowest mode was at 20i to 73i cm⁻¹, VASP's lay within 9 cm⁻¹ of it."}, "notes": ["The force constants are from frozen waves at 5 distinct wavevectors, on a superlattice that is at least 11 Å across.", "The LO–TO splitting is from Born charges and ε∞ found by perturbation theory in our DFT code with r²SCAN.", "The optical frequencies at Γ are without the shift of the longitudinal modes.", "The zone's boundary is listed only where a wave doubles the cell.", "The dispersion's lines are in the reciprocal axes of the conventional cell, and run from Γ up to the wave that doubles the primitive cell. A point with * is interpolated, which is least sure for the lowest branches, and can make a real mode imaginary. At ζ = 0 the longitudinal modes have their shift for that direction. A mode with * that lies below the lowest calculated one may be the interpolation's own error.", "A negative frequency is an imaginary one.", "Wavevectors q are in the reciprocal axes of the conventional cell.", "The values leave out spin–orbit coupling.", "The remaining notes are on the crystal's structure and ground state.", "Another structure of this formula, one from Alexandria in space group P2, lies 14 meV per atom below the crystal.", "The gap in r²SCAN is typically 20 to 30% too narrow, by our tests."], "caution": "Some of these results are doubtful; see the notes after them.", "values": {"has_imaginary_modes": true, "most_imaginary_frequency_cm-1": -93, "most_imaginary_at": "q = (1/2, 1/2, 0)", "highest_frequency_cm-1": 813, "optical_frequencies_at_gamma_cm-1": [-57, -40, 50, 100, 141, 146, 157, 230, 233, 269, 278, 281, 281, 355, 379, 394, 425, 433, 433, 451, 458, 459, 464, 470, 482, 485, 498, 551, 586, 596, 704, 712, 795], "highest_longitudinal_frequency_at_gamma_cm-1": 798, "frequencies_at_zone_boundary_cm-1": {"q = (1/2, 1/2, 0)": [-93, 94, 130, 151, 169, 202, 202, 206, 220, 283, 295, 296, 303, 312, 314, 318, 330, 349, 356, 361, 390, 393, 417, 436, 466, 481, 496, 508, 541, 555, 589, 601, 721, 727, 750, 761], "q = (1/2, 0, 1/2)": [-63, -4, 103, 157, 195, 204, 206, 212, 246, 248, 266, 278, 292, 300, 312, 317, 339, 358, 368, 372, 375, 390, 425, 447, 456, 471, 494, 502, 529, 533, 562, 635, 702, 719, 752, 766], "q = (0, 0, 1)": [-52, -23, 49, 64, 99, 124, 153, 252, 253, 258, 277, 285, 299, 301, 309, 317, 321, 323, 328, 377, 377, 425, 427, 440, 454, 474, 500, 526, 532, 569, 569, 602, 685, 695, 765, 776], "q = (0, 1/2, 1/2)": [-28, 41, 102, 110, 137, 144, 182, 194, 225, 231, 256, 266, 275, 290, 304, 317, 326, 363, 374, 383, 404, 458, 459, 462, 467, 478, 481, 519, 537, 564, 594, 632, 663, 673, 789, 795]}, "dispersion_cm-1": {"(ζ, 0, 0)": {"ζ = 0": [-57, 0, 0, 0, 50, 100, 140, 141, 146, 157, 230, 269, 278, 281, 281, 355, 379, 386, 425, 426, 433, 451, 458, 459, 464, 470, 482, 485, 488, 551, 586, 596, 702, 704, 765, 795], "ζ = 1/2*": [-110, -40, 91, 91, 192, 216, 217, 223, 232, 254, 286, 288, 303, 304, 305, 323, 331, 331, 346, 388, 395, 396, 412, 423, 458, 487, 489, 499, 533, 534, 586, 588, 704, 731, 749, 772], "ζ = 1": [-52, -23, 49, 64, 99, 124, 153, 252, 253, 258, 277, 285, 299, 301, 309, 317, 321, 323, 328, 377, 377, 425, 427, 440, 454, 474, 500, 526, 532, 569, 569, 602, 685, 695, 765, 776]}, "(0, ζ, 0)": {"ζ = 0": [-40, 0, 0, 0, 50, 100, 109, 141, 157, 230, 233, 269, 276, 278, 281, 355, 361, 394, 425, 433, 433, 440, 451, 458, 459, 464, 470, 485, 498, 541, 586, 596, 704, 712, 795, 798], "ζ = 1/2*": [-29, 53, 93, 104, 116, 135, 164, 196, 213, 222, 237, 245, 267, 291, 295, 309, 345, 373, 395, 404, 429, 442, 442, 449, 461, 480, 483, 497, 561, 574, 586, 597, 675, 695, 781, 810], "ζ = 1": [-52, -23, 49, 64, 99, 124, 153, 252, 253, 258, 277, 285, 299, 301, 309, 317, 321, 323, 328, 377, 377, 425, 427, 440, 454, 474, 500, 526, 532, 569, 569, 602, 685, 695, 765, 776]}, "(0, 0, ζ)": {"ζ = 0": [-57, -40, 0, 0, 0, 50, 141, 146, 157, 217, 233, 269, 278, 281, 281, 354, 379, 394, 394, 425, 433, 433, 451, 458, 459, 470, 482, 485, 498, 516, 551, 596, 704, 712, 770, 795], "ζ = 1/2*": [-81, 50, 58, 83, 98, 146, 190, 195, 209, 236, 240, 278, 281, 282, 291, 317, 351, 358, 359, 382, 387, 420, 442, 459, 475, 476, 501, 512, 538, 541, 559, 618, 669, 709, 766, 796], "ζ = 1": [-52, -23, 49, 64, 99, 124, 153, 252, 253, 258, 277, 285, 299, 301, 309, 317, 321, 323, 328, 377, 377, 425, 427, 440, 454, 474, 500, 526, 532, 569, 569, 602, 685, 695, 765, 776]}}, "density_of_states": {"bin_width_cm-1": 50, "percent_of_modes": [1, 3, 6, 7, 10, 10, 9, 9, 8, 10, 6, 5, 2, 2, 4, 5, 0], "percent_imaginary": 2.4}, "mean_frequency_cm-1": null, "zero_point_energy_meV_per_atom": null, "vibrational_entropy_J_per_K_mol_atoms": null, "isochoric_heat_capacity_J_per_K_mol_atoms": null}, "structure": {"cell": {"a": 6.032, "b": 6.565, "c": 6.568}, "sites": [["Ti", "2a", 0, 0, 0], ["Ti", "4f", 0.2513, 0.5, 0], ["Sn", "2b", 0, 0.5, 0.5], ["O", "4i", 0, 0, 0.3072], ["O", "4j", 0.5, 0, 0.3105], ["O", "8n", 0.2384, 0.1997, 0]], "relaxed_in": "r²SCAN", "starting_structure": "an ordered model of a disordered alloy, made by putting other elements into a structure from the Materials Project or the Crystallography Open Database and relaxing it with the learned potential PET-OMat"}, "ground_state": {"method": "r²SCAN", "program": "our DFT code", "energy_above_hull_meV_per_atom": 37, "magnetic_order": "none"}, "notes_on_the_results": {"notes": ["There are imaginary modes at 5 of the 5 wavevectors that were calculated. The lowest calculated mode is 93i cm⁻¹ at q = (1/2, 1/2, 0). It has 98% of its kinetic energy on Ti, and moves the atoms mostly along c. Ti moves furthest. So the crystal would distort at 0 K, unless zero-point motion prevents it. Heat can make such a structure stable, which harmonic phonons can't show.", "The sums over the modes don't count as values, since they need every mode to be real. With every imaginary mode, which is 2.4% of all, taken as a real one of the same size, the sums over the zone give a mean frequency of 377 cm⁻¹, a zero-point energy of 70.1 meV per atom, and at 298 K an entropy of 18.1 and a heat capacity of 18.6 J/(K·mol of atoms). The lowest gap in the spectrum runs from 635 to 663 cm⁻¹."]}, "run_times": {"this_property": ["Our DFT code, r²SCAN single point (12 atoms, 6×6×6 k-mesh): 9 s on 4 vCPUs (AMD EPYC).", "Our DFT code, r²SCAN single point, 55 runs: from 7 s (12 atoms, 6×6×6 k-mesh) to 23 s (24 atoms, 108 k-points) on 16 vCPUs (AMD EPYC), summing to 15 min.", "Our DFT code, r²SCAN DFPT permittivity and Born charges with their ground state (12 atoms, 108 k-points, further k-points of its own for the field's response): 10 s on 16 vCPUs (AMD EPYC).", "phonopy, phonon spectrum and thermal properties from given force constants (12 atoms): 7 s on 4 vCPUs (AMD EPYC).", "phonopy, phonon density of states from given force constants (12 atoms): 12 s on 4 vCPUs (Intel Xeon).", "phonopy, phonon dispersion from given force constants (12 atoms): 1 s on 4 vCPUs (Intel Xeon).", "Together these used 4.0 vCPU-hours."]}}